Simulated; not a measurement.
{"formula": "NaSrNb2O6F", "space_group": "I-4m2", "property": "Bader charges", "method": {"name": "r²SCAN, with Bader's analysis of the density", "program": "our DFT code", "known_error": "In our tests on over 100 crystals, our DFT code's and VASP's mean charges of an element differed by 0.01 e in the median, and by about 0.3 e at most, in perchlorates, where our DFT code's match a calculation with all the electrons."}, "notes": ["Sites are numbered by element in the order of the structure's list, and are given only where an element's atoms differ by 0.05 e or more.", "A Bader charge is not an oxidation state: in a salt it's usually smaller, and in an alloy it also counts how the atoms share the space.", "Our own script averages the atoms' charges, and gives any maximum of the density on a bond between two like atoms of a non-metal or metalloid to those atoms.", "The remaining notes are on the crystal's structure and ground state.", "The gap in r²SCAN is typically 20 to 30% too narrow, by our tests."], "structure": {"cell": {"a": 3.845, "c": 21.86}, "sites": [["Na", "2a", 0, 0, 0], ["Sr", "2c", 0, 0.5, 0.25], ["Nb", "4f", 0, 0.5, 0.6401], ["O", "4e", 0, 0, 0.1627], ["O", "4e", 0, 0, 0.3363], ["O", "4f", 0, 0.5, 0.5593], ["F", "2d", 0, 0.5, 0.75]], "relaxed_in": "r²SCAN", "starting_structure": "a calculated one from the Alexandria database"}, "values": {"mean_charges_e": {"Na": 0.9, "Sr": 1.68, "Nb": 2.84, "O": -1.23, "F": -0.86}, "charges_of_unlike_sites_e": {"O1": -1.28, "O2": -1.28, "O3": -1.14}, "mean_basin_volumes_Å3": {"Na": 9.7, "Sr": 15.3, "Nb": 9.6, "O": 16.9, "F": 11.4}}, "ground_state": {"method": "r²SCAN", "program": "our DFT code", "energy_above_hull_meV_per_atom": 16, "magnetic_order": "none"}, "notes_on_the_results": {"notes": ["The basins leave out 3% of the cell, where the density is under 0.001 electrons per bohr³."]}, "run_times": {"this_property": ["Our DFT code, r²SCAN single point with Bader charges (11 atoms, 256 k-points): 27 s on 4 vCPUs (Intel Xeon)."]}}